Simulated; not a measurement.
{"formula": "C15H13NO3", "space_group": "P-1", "property": "relaxed structure and formation energy", "method": {"name": "r²SCAN+rVV10", "program": "dft", "known_error": "On molecular and organic crystals with hydrogen in our tests, none with a Hubbard U, it put 14 formation energies 0.1 eV per atom below their measured enthalpies, and made volumes 5% too small, on average. Its competing phases and elements may have used any of our builds. Put on one zero, their energies agreed within 0.13 meV per atom in nine of ten, but about one magnetic run in fifty ended in another state."}, "notes": ["The hull is built from a list of measured and predicted phases of these elements, in the same method. Most of those were relaxed by a learned potential and then loosely by DFT, which in a few left the potential's cell as it was.", "The formation energy leaves out zero-point energy, which matters with so much hydrogen.", "The cohesive energy is relative to free atoms, and not to free molecules.", "An organic compound can lie far above the hull and still keep, since its bonds change only over high barriers.", "The groups are judged by their atoms' distances, and leave out bonds to metals.", "A label such as C1 counts that element's sites, in the structure's order.", "The formation energy is relative to graphite, H₂ molecules, O₂ molecules and N₂ molecules.", "Our list of phases has no other structure of this formula, so none was compared."], "caution": "Some of these results are doubtful; see the notes after them.", "values": {"formation_energy_eV_per_atom": -0.199, "energy_above_hull_meV_per_atom": 189, "cohesive_energy_eV_per_atom": 5.18, "band_gap_eV": 1.81, "gap_is_direct": false, "least_direct_gap_eV": 1.86, "density_g_per_cm3": 1.47, "volume_Å3_per_atom": 9.0, "magnetic_order": "none", "covalent_groups_of_non_metals_per_formula_unit": {"C15H13NO3": 1}, "dimensions_of_bonding": 0, "is_polar": false, "nearest_neighbours_Å": {"C–H": 1.08, "C–O": 1.21, "C–C": 1.37, "C–N": 1.38}, "neighbours": {"C1 and C15": "3 H at 1.09 Å and 1 C at 1.49 to 1.50 Å", "C2": "2 H at 1.09 Å (108° apart), 1 O at 1.45 Å and 1 C at 1.50 Å (O–C–C 107°)", "C3": "2 O at 1.22 and 1.34 Å and 1 C at 1.46 Å", "C4, C7, C9 and C13": "1 H at 1.08 Å and 2 C at 1.38 to 1.40 Å (C–C–C 118 to 122°)", "C5, C8, C10 and C11": "3 C at 1.37 to 1.49 Å", "C6": "1 N at 1.38 Å and 2 C at 1.38 and 1.45 Å", "C12": "1 H at 1.08 Å, 1 C at 1.37 Å and 1 N at 1.38 Å (C–C–N 108°)", "C14": "1 O at 1.21 Å, 1 N at 1.42 Å and 1 C at 1.48 Å", "H1, H2, H3, H4, H5, H6, H7, H8, H9, H10, H11, H12 and H13": "1 C at 1.08 to 1.09 Å", "O1": "2 C at 1.34 and 1.45 Å (114° apart)", "O2 and O3": "1 C at 1.21 to 1.22 Å", "N": "3 C (2 at 1.38 and 1 at 1.42 Å)"}, "lowest_mixture_of_other_formulas": [{"formula": "C", "share_of_atoms": 0.438}, {"formula": "NH3·H2O", "space_group": "Pbca", "share_of_atoms": 0.219, "formation_energy_eV_per_atom": -0.675}, {"formula": "H2O", "space_group": "R-3", "share_of_atoms": 0.188, "formation_energy_eV_per_atom": -1.067, "structure_is_from": "the Materials Project"}, {"formula": "CH4", "space_group": "I-43m", "share_of_atoms": 0.156, "formation_energy_eV_per_atom": -0.258, "structure_is_from": "the Materials Project"}], "energy_above_that_mixture_meV_per_atom": 189}, "structure": {"cell": {"a": 7.551, "b": 7.964, "c": 11.457, "alpha": 95.31, "beta": 104.28, "gamma": 117.31}, "sites": [["C", "2i", 0.1848, 0.131, 0.1579], ["C", "2i", 0.2063, 0.1448, 0.2929], ["C", "2i", 0.2421, 0.3617, 0.4621], ["C", "2i", 0.2428, 0.385, 0.7835], ["C", "2i", 0.2509, 0.5454, 0.742], ["C", "2i", 0.2533, 0.5996, 0.6247], ["C", "2i", 0.2423, 0.3797, 0.905], ["C", "2i", 0.255, 0.5454, 0.5072], ["C", "2i", 0.2524, 0.5303, 0.9837], ["C", "2i", 0.2675, 0.6996, 0.4452], ["C", "2i", 0.2618, 0.6982, 0.8219], ["C", "2i", 0.2706, 0.8391, 0.5268], ["C", "2i", 0.2642, 0.6936, 0.9424], ["C", "2i", 0.2719, 0.8515, 0.7554], ["C", "2i", 0.2841, 0.7111, 0.319], ["H", "2i", 0.0411, 0.1295, 0.1072], ["H", "2i", 0.0712, 0.0254, 0.3072], ["H", "2i", 0.1496, 0.5875, 0.2479], ["H", "2i", 0.175, -0.0042, 0.118], ["H", "2i", 0.239, 0.2689, 0.7243], ["H", "2i", 0.2382, 0.2555, 0.9384], ["H", "2i", 0.2552, 0.5226, 0.078], ["H", "2i", 0.2759, 0.9751, 0.5177], ["H", "2i", 0.2768, 0.8143, 1.0032], ["H", "2i", 0.2916, 0.8444, 0.2979], ["H", "2i", 0.3203, 0.2529, 0.1459], ["H", "2i", 0.3491, 0.1475, 0.3468], ["H", "2i", 0.4264, 0.711, 0.3132], ["O", "2i", 0.2188, 0.3259, 0.3407], ["O", "2i", 0.2492, 0.2494, 0.526], ["O", "2i", 0.2878, 0.0072, 0.7905], ["N", "2i", 0.2619, 0.7769, 0.6353]], "relaxed_in": "r²SCAN+rVV10", "before_relaxation": {"source": "a measured one from the Crystallography Open Database", "space_group": "P-1", "cell": {"a": 7.817, "b": 8.073, "c": 11.719, "alpha": 97.71, "beta": 101.61, "gamma": 116.72}, "sites": [["C", "2i", 0.1879, 0.1301, 0.1567], ["C", "2i", 0.2095, 0.1421, 0.2878], ["C", "2i", 0.2428, 0.3591, 0.458], ["C", "2i", 0.2482, 0.399, 0.7758], ["C", "2i", 0.2522, 0.5527, 0.7355], ["C", "2i", 0.2524, 0.6008, 0.6192], ["C", "2i", 0.2533, 0.4022, 0.8955], ["C", "2i", 0.2529, 0.5422, 0.5044], ["C", "2i", 0.2636, 0.554, 0.9727], ["C", "2i", 0.2638, 0.6918, 0.4446], ["C", "2i", 0.2635, 0.7072, 0.8142], ["C", "2i", 0.2673, 0.8315, 0.5253], ["C", "2i", 0.2698, 0.7095, 0.9326], ["C", "2i", 0.2709, 0.8556, 0.7498], ["C", "2i", 0.2778, 0.6982, 0.3197], ["H", "2i", 0.0677, 0.132, 0.1195], ["H", "2i", 0.0963, 0.0334, 0.2981], ["H", "2i", 0.1595, 0.5922, 0.2625], ["H", "2i", 0.1804, 0.0131, 0.1186], ["H", "2i", 0.2422, 0.2965, 0.7248], ["H", "2i", 0.2498, 0.2992, 0.9244], ["H", "2i", 0.2663, 0.5515, 0.0521], ["H", "2i", 0.2738, 0.9447, 0.5115], ["H", "2i", 0.2782, 0.8127, 0.9842], ["H", "2i", 0.2892, 0.8164, 0.3051], ["H", "2i", 0.3016, 0.2376, 0.1478], ["H", "2i", 0.3313, 0.1419, 0.3267], ["H", "2i", 0.3936, 0.6901, 0.3113], ["O", "2i", 0.2174, 0.3196, 0.3395], ["O", "2i", 0.2542, 0.2528, 0.5184], ["O", "2i", 0.2839, 0.01, 0.7847], ["N", "2i", 0.2595, 0.7762, 0.632]]}}, "measured": ["Measured at an unlisted temperature: a = 7.817 Å, b = 8.073 Å, c = 11.719 Å, α = 97.71°, β = 101.61° and γ = 116.72° (Sahu et al., The Journal of organic chemistry, 2020; COD 4037827). The relaxed volume is 7.9% smaller. In the measured cell, the relaxed fractional coordinates put every atom but H within 0.24 Å of its measured place, and every H within 0.41 Å. A measured place of H is often rough, above all where it was found with X-rays, which hardly see H and put it too near the atom that it is bonded to."], "notes_on_the_results": {"notes": ["DFT reaches this structure both by itself and after a learned potential has taken the relaxation's first steps. No distortion of lower symmetry was looked for, except any that an order of spins or orbitals brings, so the crystal may be unstable against one.", "Its volume ends 8% smaller than in the measured structure from which it began. The calculation leaves out thermal and zero-point expansion.", "The strongest bonds, judged by their lengths, form separate C₁₅H₁₃O₃N groups, and the shortest contact between those is H–H at 2.24 Å. Between atoms other than H it is C–O at 3.14 Å.", "No moments survive from a start with parallel spins.", "The band gap is indirect, from the zone-boundary point k = (0, 0.5, −0.5) to a point near k = (−0.35, 0.58, 0.25). The least direct gap lies at a point near k = (−0.17, 0.56, 0.22). Here k is in the reciprocal axes of the conventional cell.", "In our tests on crystals of molecules, so narrow a gap in r²SCAN+rVV10 was typically 25 to 40% narrower than HSE06's, which may itself be too narrow."]}, "run_times": {"relaxation_and_ground_state": ["The learned potential PET-MAD, first guess at the structure, which DFT may not use (64 atoms): 40 s on 4 vCPUs (Intel Xeon).", "r²SCAN+rVV10 single point, 2 runs (64 atoms, 18 k-points, spin-polarised): 10 to 22 s each on 16 vCPUs.", "r²SCAN+rVV10 relaxation, 4 runs (64 atoms): from 11 s (18 k-points, 2 steps) to 35 s (18 k-points, 14 steps) on 16 vCPUs, summing to 92 s.", "r²SCAN+rVV10 single point with band energies, 3 runs (64 atoms, 18 k-points): from 9 s (bands at 15 k-points) to 27 s (bands at 90 k-points) on 16 vCPUs, summing to 47 s.", "Together these used 48 vCPU-minutes."]}}